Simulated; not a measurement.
{"formula": "Mn2Pd5Ge", "space_group": "Pbam", "property": "a calculation that gave no result", "of": {"calculation": "magnetocrystalline anisotropy", "settings": {"functional": "r2SCAN", "self-consistent": false}}, "method": {"name": "magnetocrystalline anisotropy, for the crystal as relaxed in r²SCAN", "program": "dft"}, "notes": ["The remaining notes are on the crystal's structure and ground state.", "r²SCAN can give a metal moments that are too large, or that the real one lacks, and can choose the wrong order."], "structure": {"cell": {"a": 5.443, "b": 10.662, "c": 4.084}, "sites": [["Mn", "4g", 0.1759, 0.1413, 0], ["Pd", "2b", 0, 0, 0.5], ["Pd", "4g", 0.1862, 0.394, 0], ["Pd", "4h", 0.0705, 0.7393, 0.5], ["Ge", "2d", 0, 0.5, 0.5]], "relaxed_in": "r²SCAN", "starting_structure": "a calculated one from the Alexandria database"}, "ground_state": {"method": "r²SCAN", "program": "dft", "energy_above_hull_meV_per_atom": 0, "magnetic_order": "antiferromagnetic"}, "notes_on_the_results": {"notes": ["The anisotropy is not settled, since spin–orbit coupling cants the spins or mixes the levels too strongly for second variation to hold. Second variation gives K = 0.130 MJ/m³, which isn't given as a value. Spin–orbit coupling is added to the collinear state by second variation. In r²SCAN the spin moments within atomic spheres are Mn ±4.23, Pd2 ±0.08, Pd3 ±0.17 μB. The finest k-mesh has 5,832 points, with 134 empty bands and a smearing of 0.1 eV."]}, "run_times": {"this_calculation": ["r²SCAN single point with force-theorem magnetic anisotropy, 3 runs (16 atoms, 216 k-points, spin-polarised): from 2.5 min to 60 min (5,832-point k-mesh for the non-self-consistent bands) on 16 vCPUs, summing to 71 min.", "pymatgen, Ewald sums of magnetic dipoles: 1 s on 4 vCPUs (Intel Xeon).", "Together these used 19 vCPU-hours."]}}